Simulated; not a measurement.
{"material": "amorphous La₄₄Ta₂₅Si₂₁Hf₁₀ oxide", "nominal_atomic_percent": {"Hf": 3.44, "La": 15.15, "O": 65.58, "Si": 7.23, "Ta": 8.61}, "how_its_cells_were_made": "The learned potential PET-MAD-S 1.6 cooled 6 melts of about 101 atoms (starting temperature 3700 to 4500 K) at 82 to 99 K/ps, with its pressure corrected to DFT's, to 45% of their starting temperature, and then to 300 K in a few ps. VASP, in r²SCAN+rVV10 without spin, then relaxed each glass's atoms and volume at 0 K. Springs kept the hot anions from pairing. So fast a quench leaves more disorder than a real glass has, and the composition may really crystallise or unmix.", "cell": "Number 2 of 6. One cell's values scatter about the glass's.", "atoms_in_the_cell": {"Hf": 4, "La": 16, "O": 66, "Si": 7, "Ta": 8}, "structure": {"method": "A learned potential's quench, last relaxed in r²SCAN+rVV10 by our DFT code.", "cubic_cell_side_angstrom": 11.275, "positions_angstrom": {"Hf": [[6.15, 5.65, 8.29], [3.43, 6.73, 2.21], [8.73, 9.3, 1.61], [5.43, 9.5, 0.94]], "La": [[6.92, 5.93, 0.89], [3.31, 2.72, 7.14], [9.0, 1.02, 7.53], [11.19, 1.01, 3.02], [8.56, 5.8, 5.43], [6.13, 8.99, 6.22], [3.16, 9.99, 3.9], [0.37, 2.29, 10.37], [1.4, 5.98, 4.81], [2.5, 10.77, 9.38], [0.85, 8.85, 1.2], [4.34, 3.34, 2.64], [8.24, 1.81, 0.51], [8.63, 8.23, 8.69], [10.39, 9.16, 5.08], [2.06, 5.65, 9.21]], "O": [[2.18, 4.88, 2.5], [9.16, 9.69, 10.92], [8.57, 8.1, 6.34], [5.1, 2.51, 0.49], [9.34, 3.64, 10.67], [4.66, 9.88, 8.28], [4.37, 6.33, 9.15], [3.1, 5.44, 6.53], [8.41, 5.97, 2.76], [10.0, 3.31, 8.03], [10.48, 1.7, 1.07], [7.17, 10.87, 1.62], [5.61, 7.79, 10.98], [10.85, 5.93, 9.22], [10.1, 9.99, 8.47], [1.63, 10.07, 7.22], [1.84, 7.83, 3.19], [4.27, 11.2, 1.59], [0.44, 2.44, 6.0], [1.13, 1.09, 8.2], [4.03, 3.47, 4.97], [6.34, 4.43, 9.93], [1.05, 7.78, 6.24], [2.74, 0.9, 5.74], [7.36, 10.47, 8.04], [4.18, 8.52, 2.16], [4.76, 5.43, 1.5], [10.36, 0.14, 5.99], [6.05, 6.48, 6.22], [3.57, 9.18, 10.79], [6.31, 7.82, 8.42], [1.77, 10.79, 1.98], [5.47, 1.06, 6.92], [7.25, 3.42, 1.99], [1.19, 4.27, 11.23], [2.66, 8.09, 8.46], [10.99, 5.36, 1.94], [8.16, 5.45, 7.81], [8.47, 1.28, 3.24], [10.43, 10.12, 2.43], [9.69, 0.82, 9.89], [8.33, 6.33, 10.24], [10.92, 5.01, 6.17], [1.24, 3.84, 8.03], [7.4, 11.24, 5.58], [3.58, 8.71, 5.95], [2.34, 1.08, 11.17], [9.96, 7.66, 1.5], [5.98, 10.51, 10.5], [3.57, 3.76, 9.49], [3.98, 6.14, 4.07], [4.28, 1.27, 9.12], [6.03, 1.56, 4.15], [7.63, 2.48, 5.93], [5.57, 10.08, 4.05], [5.34, 4.18, 7.26], [1.88, 6.62, 0.66], [2.56, 1.86, 2.43], [10.41, 6.9, 4.06], [0.42, 10.35, 10.57], [0.98, 10.62, 4.65], [6.81, 1.73, 9.47], [6.48, 4.46, 4.45], [8.3, 9.59, 3.72], [7.04, 8.29, 1.6], [9.31, 3.83, 4.17]], "Si": [[11.25, 3.67, 7.01], [2.28, 8.59, 6.92], [9.92, 6.42, 2.57], [10.21, 10.55, 9.98], [6.48, 1.35, 5.74], [2.82, 0.65, 1.38], [1.19, 5.21, 1.24]], "Ta": [[5.14, 2.9, 10.02], [7.71, 3.09, 3.8], [4.6, 8.2, 9.45], [5.9, 0.09, 8.86], [9.31, 4.95, 9.35], [4.73, 5.17, 5.54], [7.13, 11.04, 3.57], [1.03, 0.48, 6.34]]}}, "density": {"method": "The volume that VASP's r²SCAN+rVV10 gave after the learned potential's quench.", "known_error": "It was 4% from the measured density (root mean square) in 45 oxide glasses and dense films.", "g_per_cm3": 6.53}, "thermal_conductivity": {"method": "Calculated by the harmonic theory of Allen and Feldman, in r²SCAN+rVV10 without spin, by our plane-wave PAW DFT code. That relaxed the cell's atoms again at its volume, to 0.003 eV/Å, and found its force constants by perturbation theory, at 500 eV and Γ. They were interpolated to 4×4×4 wavevectors, with the long-ranged forces of the Born charges. A mode's diffusivity sums its couplings to the others by the heat flux, and we gave that sum's delta function a Gaussian's standard deviation of 1 meV, which is four spacings of the lower half of the modes. The modes have Bose–Einstein statistics, and the structure is frozen at every temperature. Anharmonicity, the long free paths of sound waves, any electrons' heat and a film's interfaces are left out.", "known_error": "It usually reads low, and it failed its check on films. For about 55 bulk oxide glasses at room temperature, it gave a median 0.8 of the measured value, and 0.65 to 1.1 for eight in ten. About a quarter of those were measured as diffusivities, which we multiplied by our own heat capacities. For 19 oxide and nitride films the median was 0.8 too, but that range was 0.5 to 1.6, and it predicted the changes between one laboratory's films no better than assuming none. In–Zn and In–Ga–Zn oxides read 0.45 to 0.75, and no oxide of Hf or Zr could be checked. Other temperatures are nearly unchecked, and the cold values can be much lower still, as Si₃N₄'s was at 100 K.", "at_300_k_w_per_m_k": 0.657, "along_x_y_and_z_at_300_k_w_per_m_k": [0.65, 0.667, 0.655], "by_temperature_w_per_m_k": {"100 K": 0.361, "150 K": 0.478, "200 K": 0.56, "250 K": 0.617, "300 K": 0.657, "400 K": 0.708, "500 K": 0.737, "600 K": 0.754}}, "dielectric_response": {"method": "Perturbation theory in r²SCAN+rVV10 by our DFT code, on a shifted 2×2×2 mesh, with the ions' part from the harmonic modes at Γ. One soft mode can dominate that part in a cell.", "known_error": "These weren't themselves checked against measurements. In 356 oxide cells both constants were a median 2% above those of a method in VASP, whose static constant erred by about 25% against measured oxides. That one was 1.6 to 1.8 times too high for five of nine films with much La or Zr, and only 0.4 to 0.6 of the four highest measured constants, those of Nb₂O₅, SrTa₂O₆, LaLuO₃ and a bismuth borate.", "electronic_dielectric_constant": 3.88, "static_dielectric_constant": 20.2, "mean_born_charges_e": {"Hf": 4.88, "La": 4.24, "O": -2.32, "Si": 3.26, "Ta": 5.39}}, "run_times": ["r²SCAN+rVV10 relaxation, perturbation theory with a field and Allen–Feldman sums in our DFT code (101 atoms): 699 s on 16 vCPUs (AMD EPYC)."]}